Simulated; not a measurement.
{"material": "amorphous Hf₉₄Nb₆ oxide", "nominal_atomic_percent": {"Hf": 31.02, "Nb": 1.98, "O": 67.0}, "how_its_cells_were_made": "The learned potential PET-MAD-S 1.6 cooled 6 melts of about 100 atoms (starting temperature 4200 to 4500 K) at 92 to 99 K/ps, with its pressure corrected to DFT's, to 45% of their starting temperature, and then to 300 K in a few ps. VASP, in r²SCAN+rVV10 without spin, then relaxed each glass's atoms and volume at 0 K. Springs kept the hot anions from pairing. So fast a quench leaves more disorder than a real glass has, and the composition may really crystallise or unmix.", "cell": "Number 1 of 6. One cell's values scatter about the glass's.", "atoms_in_the_cell": {"Hf": 31, "Nb": 2, "O": 67}, "structure": {"method": "A learned potential's quench, last relaxed in r²SCAN+rVV10 by our DFT code.", "cubic_cell_side_angstrom": 10.564, "positions_angstrom": {"Hf": [[5.13, 6.28, 7.27], [2.28, 8.08, 7.38], [10.56, 5.77, 9.87], [7.69, 4.69, 5.57], [4.4, 1.9, 1.48], [1.76, 3.96, 1.68], [5.4, 9.58, 7.08], [10.02, 8.3, 4.42], [2.2, 6.15, 4.58], [5.53, 5.38, 3.15], [4.37, 9.11, 3.18], [9.06, 10.04, 1.88], [7.55, 4.5, 9.06], [10.42, 3.45, 6.81], [10.22, 1.96, 10.03], [1.52, 0.52, 1.97], [6.01, 1.51, 4.37], [9.68, 5.11, 3.21], [2.7, 0.82, 8.34], [4.07, 9.34, 10.41], [1.66, 7.68, 1.79], [5.43, 2.4, 7.41], [0.11, 9.09, 9.48], [2.75, 3.04, 4.77], [3.86, 5.67, 0.18], [9.39, 1.89, 4.28], [2.36, 4.16, 8.3], [9.18, 10.32, 6.97], [7.03, 7.83, 4.72], [7.27, 0.47, 9.74], [7.48, 2.78, 1.72]], "Nb": [[7.53, 7.96, 9.0], [1.58, 0.15, 5.56]], "O": [[8.4, 9.01, 5.65], [8.68, 4.44, 7.27], [0.86, 2.0, 5.01], [7.75, 0.9, 3.26], [0.71, 10.1, 7.4], [9.69, 4.03, 5.0], [1.85, 4.77, 10.16], [2.56, 5.84, 1.81], [6.12, 1.39, 0.63], [9.3, 1.73, 6.48], [1.09, 2.3, 8.45], [6.99, 2.28, 8.71], [2.62, 2.24, 2.78], [0.49, 4.93, 8.04], [4.25, 8.07, 8.06], [8.32, 8.63, 3.14], [8.43, 9.22, 10.55], [0.45, 6.73, 3.43], [10.27, 10.34, 5.05], [1.03, 2.28, 0.82], [8.78, 6.52, 4.83], [2.23, 9.57, 9.22], [9.47, 3.74, 9.67], [1.12, 7.95, 5.64], [6.34, 6.31, 9.0], [0.27, 10.46, 0.43], [4.71, 0.35, 8.54], [1.9, 4.19, 6.22], [3.74, 2.68, 8.45], [2.71, 9.41, 1.66], [2.37, 10.36, 3.97], [3.73, 4.85, 4.09], [4.68, 0.65, 3.16], [6.14, 4.34, 7.3], [4.7, 2.8, 5.41], [8.64, 6.33, 9.57], [5.73, 3.04, 2.79], [5.41, 5.8, 1.28], [9.21, 8.45, 8.16], [8.58, 1.32, 0.65], [9.36, 0.49, 8.93], [3.26, 0.8, 0.21], [3.71, 3.68, 0.88], [0.26, 9.09, 2.64], [2.96, 7.66, 3.56], [3.12, 9.84, 6.64], [0.23, 7.62, 0.36], [9.24, 3.17, 2.66], [3.91, 5.36, 8.68], [7.12, 4.03, 0.34], [6.02, 0.84, 6.28], [5.21, 9.32, 1.45], [0.97, 7.33, 8.64], [3.2, 7.55, 0.12], [7.54, 4.99, 3.26], [7.29, 10.05, 7.92], [6.59, 7.8, 7.04], [7.45, 2.83, 4.97], [6.07, 9.01, 9.68], [10.49, 5.08, 1.33], [5.66, 7.42, 3.29], [1.26, 4.37, 3.64], [3.25, 6.55, 6.32], [2.7, 1.57, 6.38], [5.5, 9.26, 5.02], [10.3, 0.9, 2.77], [6.09, 5.98, 5.33]]}}, "density": {"method": "The volume that VASP's r²SCAN+rVV10 gave after the learned potential's quench.", "known_error": "It was 4% from the measured density (root mean square) in 45 oxide glasses and dense films.", "g_per_cm3": 9.57}, "thermal_conductivity": {"method": "Calculated by the harmonic theory of Allen and Feldman, in r²SCAN+rVV10 without spin, by our plane-wave PAW DFT code. That relaxed the cell's atoms again at its volume, to 0.003 eV/Å, and found its force constants by perturbation theory, at 500 eV and Γ. They were interpolated to 4×4×4 wavevectors, with the long-ranged forces of the Born charges. A mode's diffusivity sums its couplings to the others by the heat flux, and we gave that sum's delta function a Gaussian's standard deviation of 1.2 meV, which is four spacings of the lower half of the modes. The modes have Bose–Einstein statistics, and the structure is frozen at every temperature. Anharmonicity, the long free paths of sound waves, any electrons' heat and a film's interfaces are left out.", "known_error": "It usually reads low, and it failed its check on films. For about 55 bulk oxide glasses at room temperature, it gave a median 0.8 of the measured value, and 0.65 to 1.1 for eight in ten. About a quarter of those were measured as diffusivities, which we multiplied by our own heat capacities. For 19 oxide and nitride films the median was 0.8 too, but that range was 0.5 to 1.6, and it predicted the changes between one laboratory's films no better than assuming none. In–Zn and In–Ga–Zn oxides read 0.45 to 0.75, and no oxide of Hf or Zr could be checked. Other temperatures are nearly unchecked, and the cold values can be much lower still, as Si₃N₄'s was at 100 K.", "at_300_k_w_per_m_k": 0.942, "along_x_y_and_z_at_300_k_w_per_m_k": [0.948, 0.954, 0.924], "by_temperature_w_per_m_k": {"100 K": 0.441, "150 K": 0.622, "200 K": 0.763, "250 K": 0.867, "300 K": 0.942, "400 K": 1.04, "500 K": 1.09, "600 K": 1.12}}, "dielectric_response": {"method": "Perturbation theory in r²SCAN+rVV10 by our DFT code, on a shifted 2×2×2 mesh, with the ions' part from the harmonic modes at Γ. One soft mode can dominate that part in a cell.", "known_error": "These weren't themselves checked against measurements. In 356 oxide cells both constants were a median 2% above those of a method in VASP, whose static constant erred by about 25% against measured oxides. That one was 1.6 to 1.8 times too high for five of nine films with much La or Zr, and only 0.4 to 0.6 of the four highest measured constants, those of Nb₂O₅, SrTa₂O₆, LaLuO₃ and a bismuth borate.", "electronic_dielectric_constant": 4.64, "static_dielectric_constant": 22.7, "mean_born_charges_e": {"Hf": 5.09, "Nb": 5.55, "O": -2.52}}, "run_times": ["r²SCAN+rVV10 relaxation, perturbation theory with a field and Allen–Feldman sums in our DFT code (100 atoms): 829 s on 16 vCPUs (AMD EPYC)."]}